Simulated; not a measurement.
{"formula": "Ti2RuPdSb2", "space_group": "I-42d", "property": "Pockels effect", "method": {"name": "r²SCAN perturbation theory for χ⁽²⁾, the Raman tensors, the Born charges and the vibrations at Γ, in a clamped cell at 0 K and at low optical frequency", "program": "The DFT code, with our own scripts for combining those by Veithen, Gonze and Ghosez's formula", "known_error": "In our tests on three crystals whose gaps in r²SCAN are under 1.5 eV, CdSe's r was 0.9 times the measured one, GaAs's 1.4 times, and CuCl's had the wrong sign."}, "notes": ["r is in Voigt's notation, with x, y and z along a, b and c. Symmetry gives the entries that aren't listed, and all change sign in the inverted crystal.", "Each largest value is over all polarisations of the light and directions of the field. The field's sense, which isn't given, is the one that makes r positive, and its parts' signs follow that.", "A field E changes the refractive index n by −n³rE/2.", "The values leave out spin–orbit coupling."], "caution": "The crystal's structure or ground state is in some doubt; see the notes after the results.", "structure": {"cell": {"a": 6.149, "c": 12.252}, "sites": [["Ti", "8d", 0.239, 0.25, 0.125], ["Ru", "4a", 0, 0, 0], ["Pd", "4b", 0, 0, 0.5], ["Sb", "8d", 0.7522, 0.25, 0.125]], "relaxed_in": "r²SCAN", "starting_structure": "a calculated one from the Open Quantum Materials Database"}, "values": {"largest_r_pm_per_V": 1.71, "largest_n3r_pm_per_V": 144, "largest_n3r_over_the_permittivity_along_the_field_pm_per_V": 4.87, "of_the_largest_r": {"light_polarised": "at θ = 67° from z and φ = 45° from x", "field": "at θ = 34° from z and φ = 45° from x", "electrons_part_pm_per_V": 0.31, "ions_part_pm_per_V": 1.4, "clamped_permittivity_along_the_field": 29.6, "vibrations_that_give_most": [{"frequency_cm-1": 224, "part_pm_per_V": 0.79, "kinetic_energy": "50% on Ti and 38% on Ru"}, {"frequency_cm-1": 102, "part_pm_per_V": 0.18, "kinetic_energy": "55% on Sb, 21% on Ru and 20% on Pd"}, {"frequency_cm-1": 211, "part_pm_per_V": 0.18, "kinetic_energy": "60% on Ti, 20% on Sb and 10% on Pd"}]}, "r_pm_per_V": {"r63": 1.68, "r41": 1.32}, "electrons_parts_pm_per_V": {"r63": 0.28, "r41": 0.28}, "ions_parts_pm_per_V": {"r63": 1.4, "r41": 1.04}, "refractive_indices_for_light_polarised": {"across c": 4.377, "along c": 4.393}}, "ground_state": {"method": "r²SCAN", "program": "dft", "energy_above_hull_meV_per_atom": 0, "magnetic_order": "none"}, "notes_on_the_results": {"notes": ["The electrons' response keeps r²SCAN's own gap, which is about 0.8 eV on its k-mesh, though a mesh can miss the band edges. The cell is clamped, as above its acoustic resonances, so the part that a piezoelectric strain adds is left out.", "The product n³r is largest for about the same light and field as r.", "The ratio of n³r to the clamped permittivity along the field is largest for about the same light and field as n³r. That permittivity is 29.4.", "The remaining notes are on the crystal's structure and ground state.", "Without spin–orbit coupling, a narrow gap in r²SCAN of a compound of Sb, Te, Hg or Tl can be too wide as well as too narrow."]}, "run_times": {"this_property": ["r²SCAN DFPT Raman tensors and χ⁽²⁾ with their ground state (12 atoms, 4×4×4 k-mesh, 5×5×5 k-mesh for the density and further k-points of its own for the field's response): 3.0 min on 16 vCPUs (Intel Xeon).", "r²SCAN DFPT Γ-point phonons, permittivity and Born charges with their ground state (12 atoms, 5×5×5 k-mesh, further k-points of its own for the field's response): 79 s on 16 vCPUs (Intel Xeon).", "Together these used 69 vCPU-minutes."]}}